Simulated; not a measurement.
{"formula": "SrLa2Te4", "space_group": "Cmcm", "property": "effective masses", "method": {"name": "r²SCAN+rVV10 without spin–orbit coupling or phonons, as the bare bands' conductivity masses, averaged over each edge's carriers at 300 K", "program": "The DFT code and BoltzTraP2 26.3.1", "known_error": "In our tests against HSE06 with spin–orbit coupling, r²SCAN's mean masses were 8% off for the electrons of 12 semiconductors and 13% off for the holes of nine, which were mostly too light."}, "notes": ["A carrier's mass is the harmonic mean over directions.", "The distance to the next band is the least at one k-point, among the states within 0.1 eV of the edge.", "Spin–orbit coupling on its heavy atoms can change the masses markedly.", "Coordinates of k are in the reciprocal axes of the conventional cell.", "The remaining notes are on the crystal's structure and ground state.", "Without spin–orbit coupling, a narrow gap in r²SCAN+rVV10 of a compound of Sb, Te, Hg or Tl can be too wide as well as too narrow.", "With spin–orbit coupling a gap in r²SCAN+rVV10 is usually too narrow, so it needn't be nearer the real one than the gap without."], "values": {"electron_mass_mₑ": 0.61, "electron_masses_by_direction_mₑ": {"along a": 0.31, "along b": 0.86, "along c": 1.8}, "electron_density_of_states_mass_mₑ": 0.78, "effective_density_of_conduction_states_at_300_K_per_cm3": 1.7e+19, "conduction_bottom_at": "zone-boundary point k = (0, 1, 0)", "distance_to_the_next_conduction_band_eV": 0.0, "hole_mass_mₑ": 0.87, "hole_masses_by_direction_mₑ": {"along c": 0.38, "along b": 1.9, "along a": 3.5}, "hole_density_of_states_mass_mₑ": 1.3, "effective_density_of_valence_states_at_300_K_per_cm3": 3.8e+19, "valence_top_at": "Γ", "distance_to_the_next_valence_band_eV": 0.09}, "structure": {"cell": {"a": 4.563, "b": 15.027, "c": 15.546}, "sites": [["Sr", "4c", 0, 0.1147, 0.25], ["La", "8f", 0, 0.3655, 0.0701], ["Te", "4a", 0, 0, 0], ["Te", "4c", 0, 0.4587, 0.25], ["Te", "8f", 0, 0.2745, 0.6204]], "relaxed_in": "r²SCAN+rVV10", "starting_structure": "a calculated one from the Alexandria database"}, "ground_state": {"method": "r²SCAN+rVV10", "program": "dft", "energy_above_hull_meV_per_atom": 75, "magnetic_order": "none"}, "notes_on_the_results": {"notes": ["The remaining notes are on the crystal's structure and ground state.", "The crystal lies 75 meV per atom above another structure of this formula, one built by analogy in space group I-42d."]}, "run_times": {"this_property": ["r²SCAN+rVV10 single point with band energies, 6 runs (14 atoms, 24 k-points): from 17 s (bands at 28 k-points) to 58 s (bands at 320 k-points) on 16 vCPUs, summing to 3.9 min.", "BoltzTraP2, band interpolation and Boltzmann transport (14 atoms, 7 bands, 621 irreducible k-points): 7 s on 4 vCPUs (AMD EPYC).", "Together these used 63 vCPU-minutes."]}}